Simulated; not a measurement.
{"formula": "C6H6CuN5", "space_group": "Pmmn", "property": "effective masses", "method": {"name": "r²SCAN+rVV10 without spin–orbit coupling or phonons, as the bare bands' conductivity masses, averaged over each edge's carriers at 300 K", "program": "The DFT code and BoltzTraP2 26.3.1", "known_error": "We have no test on bands as narrow as its holes', whose masses depend strongly on the functional, and whose real carriers often hop as small polarons, while in our tests the electrons' masses of 12 semiconductors were 8% off HSE06's."}, "notes": ["A carrier's mass is the harmonic mean over directions.", "The distance to the next band is the least at one k-point, among the states within 0.1 eV of the edge.", "The remaining notes are on the crystal's structure and ground state.", "The gap in r²SCAN+rVV10 is typically 20 to 30% too narrow, by our tests."], "structure": {"origin_choice": 2, "cell": {"a": 7.444, "b": 10.168, "c": 5.455}, "sites": [["Cu", "2a", 0.25, 0.25, 0.1265], ["C", "4e", 0.25, 0.0363, 0.526], ["C", "4e", 0.25, 0.5452, 0.7416], ["C", "4f", 0.5994, 0.25, 0.8174], ["N", "2b", 0.25, 0.75, 0.3016], ["N", "4e", 0.25, 0.1029, 0.3545], ["N", "4f", 0.041, 0.25, 0.913], ["H", "4e", 0.25, 0.0177, 0.9043], ["H", "8g", 0.1303, 0.6073, 0.7431]], "relaxed_in": "r²SCAN+rVV10", "starting_structure": "a measured one from the Crystallography Open Database"}, "values": {"electron_mass_mₑ": 2.7, "electron_masses_by_direction_mₑ": {"along b": 1.6, "along a": 2.4, "along c": 12}, "electron_density_of_states_mass_mₑ": 3.4, "effective_density_of_conduction_states_at_300_K_per_cm3": 1.6e+20, "conduction_bottom_at": "Γ", "distance_to_the_next_conduction_band_eV": 0.1, "hole_mass_mₑ": 4.1, "hole_masses_by_direction_mₑ": {"along a": 1.7, "along c": 8.6, "along b": 33}, "hole_density_of_states_mass_mₑ": 6.8, "effective_density_of_valence_states_at_300_K_per_cm3": 4.4e+20, "valence_top_at": "Γ", "distance_to_the_next_valence_band_eV": 0.0}, "ground_state": {"method": "r²SCAN+rVV10", "program": "dft", "energy_above_hull_meV_per_atom": 281, "magnetic_order": "none"}, "notes_on_the_results": {"notes": ["The remaining notes are on the crystal's structure and ground state.", "Its volume ends 6% smaller than in the measured structure from which it began. The calculation leaves out thermal and zero-point expansion."]}, "run_times": {"this_property": ["r²SCAN+rVV10 single point with band energies, 6 runs (36 atoms, 24 k-points): from 8 s (bands at 30 k-points) to 25 s (bands at 320 k-points) on 16 vCPUs (AMD EPYC), summing to 1.9 min.", "r²SCAN+rVV10 single point with band energies (36 atoms, 24 k-points, bands at 1 k-point): 12 s on 4 vCPUs (AMD EPYC).", "BoltzTraP2, band interpolation and Boltzmann transport (36 atoms, 10 bands, 492 irreducible k-points): 9 s on 4 vCPUs (Intel Xeon).", "Together these used 31 vCPU-minutes."]}}